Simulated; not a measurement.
{"formula": "Li2CuW2O8", "space_group": "P-1", "property": "Bader charges", "method": {"name": "r²SCAN+U (U = 3 eV on Cu and 3 eV on W), with Bader's analysis of the density", "program": "our DFT code", "known_error": "In our tests on over 100 crystals, our DFT code's and VASP's mean charges of an element differed by 0.01 e in the median, and by about 0.3 e at most, in perchlorates, where our DFT code's match a calculation with all the electrons."}, "notes": ["Sites are numbered by element in the order of the structure's list, and are given only where an element's atoms differ by 0.05 e or more.", "A Bader charge is not an oxidation state: in a salt it's usually smaller, and in an alloy it also counts how the atoms share the space.", "Our own script averages the atoms' charges, and gives any maximum of the density on a bond between two like atoms of a non-metal or metalloid to those atoms.", "The values leave out spin–orbit coupling.", "The remaining notes are on the crystal's structure and ground state.", "In our tests on ten oxides and oxychlorides of divalent Cu, the gap in r²SCAN with a U missed measured ones by 0.4 eV on average, and was from 1.0 too narrow to 0.4 too wide.", "r²SCAN+U can choose the wrong magnetic order, or give one to a crystal that really has none."], "structure": {"cell": {"a": 4.988, "b": 5.464, "c": 5.872, "alpha": 71.4, "beta": 85.48, "gamma": 66.54}, "sites": [["Li", "2i", 0.4399, 0.0786, 0.2293], ["Cu", "1a", 0, 0, 0], ["W", "2i", 0.2254, 0.5378, 0.6619], ["O", "2i", 0.1608, 0.2924, 0.433], ["O", "2i", 0.2233, 0.2302, 0.9114], ["O", "2i", 0.2619, 0.7508, 0.8218], ["O", "2i", 0.3542, 0.7207, 0.3547]], "relaxed_in": "r²SCAN+U (U = 3 eV on Cu and 3 eV on W)", "starting_structure": "a measured one from the Crystallography Open Database"}, "values": {"mean_charges_e": {"Li": 0.91, "Cu": 1.33, "W": 3.16, "O": -1.18}, "charges_of_unlike_sites_e": {"O1": -1.18, "O2": -1.2, "O3": -1.11, "O4": -1.24}, "mean_basin_volumes_Å3": {"Li": 3.0, "Cu": 9.3, "W": 8.9, "O": 13.2}}, "ground_state": {"method": "r²SCAN+U", "program": "our DFT code", "energy_above_hull_meV_per_atom": 0, "magnetic_order": "antiferromagnetic"}, "run_times": {"this_property": ["Our DFT code, r²SCAN+U single point with Bader charges (26 atoms, 168 k-points, spin-polarised): 94 s on 16 vCPUs (AMD EPYC)."]}}